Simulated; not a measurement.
{"formula": "BaP3", "space_group": "P2_1/c", "property": "lattice thermal conductivity", "of": {"temperature_K": 300}, "method": {"name": "the phonons' Boltzmann equation with three-phonon, four-phonon and isotope scattering, and wave-like tunnelling between branches, on forces from r²SCAN+rVV10", "program": "The DFT code, phono3py 4.13 and FourPhonon 1.3, with our own scripts for the force constants", "known_error": "In our test of r²SCAN near 300 K on 44 crystals that are bonded in three dimensions, it lay typically 13% above single crystals' measured values and 50% above polycrystals', and one in ten was off by a factor of 2."}, "notes": ["The conductivity is a mean over directions, for the perfect lattice as it is at 0 K, whether or not that survives to this temperature.", "The force constants were fitted to the forces in 86 randomly displaced supercells, with Born charges found by perturbation theory with r²SCAN.", "The strongest bonds set the cubic forces' share, which says little of a loosely held atom.", "The carriers' medians are weighted by the heat that each mode carries, and that of the free path needn't be the product of the other two. These medians follow whichever modes still carry the heat, so more scattering can raise them.", "Branches are counted from the lowest at each wavevector.", "The phonons' mesh has 441 wavevectors, and a listed mode's share of the heat is that of all its equivalent wavevectors together. The modes nearest Γ also stand for the longer waves that the mesh misses, so their shares, and those of the lowest frequencies, depend on the mesh.", "Tunnelling between branches is in the conductivity, and is left out of the shares of the heat and of the medians.", "The grains' walls are taken to scatter every phonon. The values by axis within one grain have the bulk crystal's tunnelling.", "An element's sites are numbered in the order in which the structure lists them.", "Wavevectors q are in the reciprocal axes of the conventional cell.", "The remaining notes are on the crystal's structure and ground state.", "A real form can lie above another if it is made at high pressure or temperature. DFT can also misrank two forms, as r²SCAN puts rutile above anatase, and hcp Co above bcc.", "The gap in r²SCAN+rVV10 is typically 20 to 30% too narrow, by our tests."], "structure": {"cell": {"a": 6.502, "b": 7.759, "c": 8.19, "beta": 104.81}, "sites": [["Ba", "4e", 0.1894, 0.1133, 0.3027], ["P", "4e", 0.1964, 0.7281, 0.5423], ["P", "4e", 0.3098, 0.5396, 0.1865], ["P", "4e", 0.4609, 0.6311, 0.4443]], "relaxed_in": "r²SCAN+rVV10", "starting_structure": "a calculated one from the Materials Project"}, "values": {"conductivity_W_per_m_K": 1.8, "conductivity_by_axis_W_per_m_K": {"a": 1.9, "b": 1.5, "c": 2.0}, "principal_conductivities_W_per_m_K": [1.5, 1.8, 2.2], "isotopically_pure_conductivity_W_per_m_K": 1.8, "conductivity_in_100_nm_grains_W_per_m_K": 1.3, "conductivity_by_axis_within_one_100_nm_grain_W_per_m_K": {"a": 1.4, "b": 1.1, "c": 1.5}, "frequency_below_which_heat_is_carried_in_100_nm_grains_cm-1": {"50%": 49, "90%": 108}, "percent_of_heat_by_the_lowest_three_branches_in_100_nm_grains": 62, "lattice_thermal_diffusivity_mm2_per_s": 1.2, "isochoric_heat_capacity_MJ_per_m3_K": 1.47, "heat_carriers": {"median_free_path_nm": 27, "median_speed_km_per_s": 2.2, "median_lifetime_ps": 11, "percent_of_heat_capacity_that_carries_half_the_heat": 0.75}, "frequency_below_which_heat_is_carried_cm-1": {"50%": 40, "90%": 95}, "percent_of_heat_by_frequency_cm-1": {"0 to 20": 12, "20 to 40": 38, "40 to 60": 23, "60 to 80": 11, "80 to 100": 8, "100 to 120": 3, "120 to 140": 1, "over 140": 4}, "percent_of_heat_by_branch": {"1": 24, "2": 25, "3": 23, "4": 2, "5": 1, "6": 2, "7 to 48": 24}, "modes_that_carry_the_most_heat": [{"branch": 3, "at": "q = (1/9, 1/7, 0)", "equivalent_wavevectors": 4, "frequency_cm-1": 37, "speed_km_per_s": 4.2, "lifetime_ps": 27, "percent_of_heat": 4.0}, {"branch": 2, "at": "q = (1/9, 0, 0)", "equivalent_wavevectors": 2, "frequency_cm-1": 15, "speed_km_per_s": 2.7, "lifetime_ps": 100, "percent_of_heat": 3.5}, {"branch": 3, "at": "q = (0, 0, 1/7)", "equivalent_wavevectors": 2, "frequency_cm-1": 30, "speed_km_per_s": 4.8, "lifetime_ps": 25, "percent_of_heat": 2.9}, {"branch": 3, "at": "q = (0, 1/7, 0)", "equivalent_wavevectors": 2, "frequency_cm-1": 24, "speed_km_per_s": 3.8, "lifetime_ps": 37, "percent_of_heat": 2.9}, {"branch": 2, "at": "q = (0, 1/7, 1/7)", "equivalent_wavevectors": 4, "frequency_cm-1": 21, "speed_km_per_s": 2.4, "lifetime_ps": 48, "percent_of_heat": 2.4}, {"branch": 3, "at": "q = (1/9, 0, 0)", "equivalent_wavevectors": 2, "frequency_cm-1": 27, "speed_km_per_s": 4.5, "lifetime_ps": 23, "percent_of_heat": 2.3}, {"branch": 3, "at": "q = (0, 1/7, 1/7)", "equivalent_wavevectors": 4, "frequency_cm-1": 42, "speed_km_per_s": 4.4, "lifetime_ps": 11, "percent_of_heat": 1.8}, {"branch": 1, "at": "q = (0, 1/7, 0)", "equivalent_wavevectors": 2, "frequency_cm-1": 14, "speed_km_per_s": 2.2, "lifetime_ps": 60, "percent_of_heat": 1.6}], "heat_capacity_weighted_anharmonic_linewidth_percent_of_frequency": 1.9, "cubic_forces_at_classical_thermal_displacements_percent_of_harmonic": 20, "four_phonon_percent_of_heat_carrying_phonons_scattering": 7, "tunnelling_percent_of_conductivity": 7}, "ground_state": {"method": "r²SCAN+rVV10", "program": "dft", "energy_above_hull_meV_per_atom": 12, "magnetic_order": "none"}, "notes_on_the_results": {"notes": ["The direction of the lowest principal value lies along b.", "The conductivity would be 7% higher without four-phonon scattering, and unchanged in the relaxation-time approximation.", "Our own correction for the longest sound waves, which phono3py's mesh samples poorly, gives 14% of the conductivity.", "Tunnelling isn't calculated again for the mean values without four-phonon scattering, with one isotope of each element and in grains, but is held at 0.13 W/(m K).", "By the fitted force constants, the lowest optical mode at Γ is 57 cm⁻¹, with 75% of its kinetic energy on Ba and 25% on P (11% on P2); and the lowest mode of the waves that double the cell, at q = (0, 1/2, 0), is 43 cm⁻¹, moving the atoms mostly along a, with 68% of its kinetic energy on Ba and 32% on P (13% on P2).", "A separate calculation of its harmonic spectrum, by frozen waves, found no imaginary mode at its own wavevectors.", "The remaining notes are on the crystal's structure and ground state.", "The crystal lies 12 meV per atom above another structure of this formula, one from the Materials Project in space group C2/m."]}, "run_times": {"this_property": ["Drawing of randomly displaced supercells: 2 s on 4 vCPUs (AMD EPYC).", "r²SCAN+rVV10 single point, 90 runs: from 8 s (64 atoms, 4 k-points) to 30 s (80 atoms, 12 k-points) on 16 vCPUs (AMD EPYC), summing to 22 min.", "r²SCAN DFPT permittivity and Born charges with their ground state (16 atoms, 36 k-points, further k-points of its own for the field's response): 29 s on 16 vCPUs (AMD EPYC).", "phono3py and FourPhonon, phonon Boltzmann transport with three-phonon scattering and randomly sampled four-phonon processes, after a fit of force constants to given forces (16 atoms, 441 three-phonon q-points): 3.8 min on 16 vCPUs (AMD EPYC).", "Together these used 7.1 vCPU-hours."]}}